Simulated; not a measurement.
{"series": "Capture at the levels of Li_Ga–v_N in wurtzite GaN", "what_changes": "the charge", "about": "These values are gathered from the members' own records, and the series may have further members that aren't given here. A pair of members is compared in the methods that have both. The methods disagree on it if two put it in opposite orders, each by more than any stated margin, and it's otherwise too close to tell if one is within that margin. Signs are counted likewise. A percentage is null where the mean size is within the margin. Agreement between methods doesn't show that they're right.", "quantities": [{"quantity": "the level above the valence band, in eV", "methods_and_checks": ["DFT, in supercells of 120 to 224 sites, with the screened hybrid HSE06, r²SCAN with 1/ε∞ of exact exchange (DD-r²SCAN), the middle-range hybrid HISS and plain r²SCAN. Each has its own band edges and its own curves, along the line between the two charges' minima. A small v is a vacancy. HSE06's levels passed their lab check, missing 55 measured ones, mostly in Si, Ge and GaN, by 0.13 eV on average (10% of the gap), while HISS's and r²SCAN's failed it. HSE06's differences within a host missed by 0.14 eV, nearly their own mean size, its only three in oxides were about 0.4 eV too shallow, and no gate oxide or silicon nitride was checked."], "members": [{"member": "(+1/0)", "note": "0 is never the stable charge.", "HSE06": 1.4, "DD-r²SCAN": 1.59, "HISS": 1.85, "r²SCAN": 0.76}, {"member": "(0/-1)", "note": "0 is never the stable charge. Its own record has further notes.", "HSE06": 1.23, "DD-r²SCAN": 1.5, "HISS": 1.7, "r²SCAN": 0.68}], "agreement": {"margin": 0.03, "all methods": {"on_each_member's_sign": {"agree": 2, "disagree": 0}, "on_each_pair's_order": {"disagree": 0}}, "DD-r²SCAN against HSE06": {"on_each_member's_sign": {"agree": 2, "disagree": 0}, "on_each_pair's_order": {"disagree": 0}, "mean_absolute_difference_as_percent_of_the_mean_size": 17.5, "mean_absolute_difference_in_changes_between_members_as_percent_of_their_mean_size": 47.1}, "HISS against HSE06": {"on_each_member's_sign": {"agree": 2, "disagree": 0}, "on_each_pair's_order": {"disagree": 0}, "mean_difference": 0.46, "mean_absolute_difference_as_percent_of_the_mean_size": 35.0, "mean_absolute_difference_in_changes_between_members_as_percent_of_their_mean_size": 11.8}, "r²SCAN against HSE06": {"on_each_member's_sign": {"agree": 2, "disagree": 0}, "on_each_pair's_order": {"disagree": 0}, "mean_difference": -0.595, "mean_absolute_difference_as_percent_of_the_mean_size": 45.2, "mean_absolute_difference_in_changes_between_members_as_percent_of_their_mean_size": 52.9}}}, {"quantity": "the mean of the two charges' relaxation energies, in eV", "methods_and_checks": ["DFT, in supercells of 120 to 224 sites, with the screened hybrid HSE06, r²SCAN with 1/ε∞ of exact exchange (DD-r²SCAN), the middle-range hybrid HISS and plain r²SCAN. Each has its own band edges and its own curves, along the line between the two charges' minima. A small v is a vacancy. These missed their lab check: 20 in HSE06, mostly in GaN, were too large by 0.17 eV on average (53% of their mean), as an offset and not a factor, though changes within a host were good to 28%."], "members": [{"member": "(+1/0)", "note": "0 is never the stable charge.", "DD-r²SCAN": 1.01, "HISS": 1.07, "r²SCAN": 0.89}, {"member": "(0/-1)", "note": "0 is never the stable charge. Its own record has further notes. r²SCAN's rests on an extended curve.", "HSE06": 0.95, "DD-r²SCAN": 0.98, "HISS": 1.08, "r²SCAN": 0.83}]}, {"quantity": "the classical barrier to capturing an electron, in eV, where the level is in the gap and the curves give one under 2.5", "methods_and_checks": ["DFT, in supercells of 120 to 224 sites, with the screened hybrid HSE06, r²SCAN with 1/ε∞ of exact exchange (DD-r²SCAN), the middle-range hybrid HISS and plain r²SCAN. Each has its own band edges and its own curves, along the line between the two charges' minima. A small v is a vacancy. These missed their lab check: half of 16 in HSE06 were 0.12 to 2.3 eV where the measured activation energy is under 0.09, so a high one doesn't show that the real capture is slow."], "members": [{"member": "(+1/0)", "note": "0 is never the stable charge. DD-r²SCAN's and HISS's rest on an extended curve."}, {"member": "(0/-1)", "note": "0 is never the stable charge. Its own record has further notes."}]}, {"quantity": "the classical barrier to capturing a hole, in eV, where the level is in the gap and the curves give one under 2.5", "methods_and_checks": ["DFT, in supercells of 120 to 224 sites, with the screened hybrid HSE06, r²SCAN with 1/ε∞ of exact exchange (DD-r²SCAN), the middle-range hybrid HISS and plain r²SCAN. Each has its own band edges and its own curves, along the line between the two charges' minima. A small v is a vacancy. These missed their lab check: half of 16 in HSE06 were 0.12 to 2.3 eV where the measured activation energy is under 0.09, so a high one doesn't show that the real capture is slow."], "members": [{"member": "(+1/0)", "note": "0 is never the stable charge.", "HSE06": 0.07, "r²SCAN": 0.0}, {"member": "(0/-1)", "note": "0 is never the stable charge. Its own record has further notes. HSE06's, DD-r²SCAN's, HISS's and r²SCAN's rest on an extended curve.", "HSE06": 0.05, "r²SCAN": 0.0}]}]}